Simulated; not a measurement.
{"formula": "C14H15NO6", "space_group": "P-1", "property": "electric field gradients and quadrupole couplings", "method": {"name": "r²SCAN+rVV10", "program": "dft", "known_error": "In our tests on 74 crystals, 83 quadrupole couplings of various elements lay typically 10% from the measured ones, and within 25% four times in five, though small ones can be far off."}, "notes": ["The gradients are for atoms at rest. Vzz is the tensor's principal value of largest size. A coupling is the size of eQVzz/h, for the isotope's tabulated quadrupole moment Q (Stone, IAEA, INDC(NDS)-0833, 2021). A site's number counts its element's sites in the structure's order.", "Our tests had no ²H, and no ¹⁴N in a molecule. Where water or a CH₃, NH₃ or NH₄ group turns, a measured coupling is an average, and can be far smaller.", "The remaining notes are on the crystal's structure and ground state.", "In a crystal of molecules, the gap in r²SCAN+rVV10 was typically 35 to 45% narrower than by G₀W₀ in our tests."], "caution": "Some of these results are doubtful; see the notes after them.", "structure": {"cell": {"a": 7.588, "b": 8.179, "c": 12.318, "alpha": 78.74, "beta": 73.14, "gamma": 66.13}, "sites": [["C", "2i", 0.0518, 0.1839, 0.291], ["C", "2i", 0.0718, 0.7041, 0.9295], ["C", "2i", 0.0709, 0.8137, 0.1015], ["C", "2i", 0.1328, 0.1377, 0.8629], ["C", "2i", 0.1127, 0.6447, 0.7315], ["C", "2i", 0.1336, 0.2468, 0.0314], ["C", "2i", 0.1688, 0.7374, 0.999], ["C", "2i", 0.1755, 0.6064, 0.8281], ["C", "2i", 0.215, 0.5968, 0.3427], ["C", "2i", 0.2345, 0.1677, 0.9297], ["C", "2i", 0.2207, 0.5184, 0.6416], ["C", "2i", 0.2686, 0.4812, 0.4479], ["C", "2i", 0.2927, 0.9794, 0.4705], ["C", "2i", 0.3545, 0.0543, 0.3498], ["H", "2i", 0.0544, 0.6553, 0.3527], ["H", "2i", 0.1524, 0.84, 0.1504], ["H", "2i", 0.2102, 0.0761, 0.7837], ["H", "2i", 0.1752, 0.9304, 0.4789], ["H", "2i", 0.2141, 0.278, 0.0789], ["H", "2i", 0.2152, 0.3708, 0.4682], ["H", "2i", 0.2412, 0.08, 0.5309], ["H", "2i", 0.2804, 0.5153, 0.2706], ["H", "2i", 0.2699, 0.7059, 0.3245], ["H", "2i", 0.3084, 0.488, 0.8328], ["H", "2i", 0.3935, 0.1331, 0.902], ["H", "2i", 0.4008, 0.9548, 0.2896], ["H", "2i", 0.4202, 0.8663, 0.4918], ["H", "2i", 0.4283, 0.426, 0.4411], ["H", "2i", 0.4727, 0.1035, 0.3389], ["O", "2i", 0.0545, 0.0372, 0.2838], ["O", "2i", 0.1735, 0.5933, 0.5423], ["O", "2i", 0.1932, 0.2126, 0.3187], ["O", "2i", 0.34, 0.3674, 0.6554], ["O", "2i", 0.4553, 0.7001, 0.8581], ["O", "2i", 0.471, 0.6839, 0.0328], ["N", "2i", 0.3793, 0.7036, 0.9607]], "relaxed_in": "r²SCAN+rVV10", "starting_structure": "a measured one from the Crystallography Open Database"}, "values": {"sites": {"C1": {"Vzz_1e21_V_per_m2": 3.17, "asymmetry": 0.93}, "C2": {"Vzz_1e21_V_per_m2": 2.56, "asymmetry": 0.36}, "C3": {"Vzz_1e21_V_per_m2": 3.55, "asymmetry": 0.33}, "C4": {"Vzz_1e21_V_per_m2": 3.31, "asymmetry": 0.04}, "C5": {"Vzz_1e21_V_per_m2": -1.47, "asymmetry": 0.66}, "C6": {"Vzz_1e21_V_per_m2": 3.02, "asymmetry": 0.23}, "C7": {"Vzz_1e21_V_per_m2": -2.9, "asymmetry": 0.81}, "C8": {"Vzz_1e21_V_per_m2": 3.88, "asymmetry": 0.35}, "C9": {"Vzz_1e21_V_per_m2": 0.84, "asymmetry": 0.48}, "C10": {"Vzz_1e21_V_per_m2": 3.55, "asymmetry": 0.05}, "C11": {"Vzz_1e21_V_per_m2": -3.06, "asymmetry": 0.99}, "C12": {"Vzz_1e21_V_per_m2": 5.04, "asymmetry": 0.03}, "C13": {"Vzz_1e21_V_per_m2": 0.83, "asymmetry": 0.3}, "C14": {"Vzz_1e21_V_per_m2": 5.06, "asymmetry": 0.14}, "H1": {"Vzz_1e21_V_per_m2": 2.81, "asymmetry": 0.04, "isotope": "2H", "quadrupole_coupling_size_MHz": 0.194, "highest_NQR_line_MHz": 0.148}, "H2": {"Vzz_1e21_V_per_m2": 2.83, "asymmetry": 0.04, "isotope": "2H", "quadrupole_coupling_size_MHz": 0.196, "highest_NQR_line_MHz": 0.149}, "H3": {"Vzz_1e21_V_per_m2": 2.89, "asymmetry": 0.05, "isotope": "2H", "quadrupole_coupling_size_MHz": 0.2, "highest_NQR_line_MHz": 0.152}, "H4": {"Vzz_1e21_V_per_m2": 2.81, "asymmetry": 0.02, "isotope": "2H", "quadrupole_coupling_size_MHz": 0.194, "highest_NQR_line_MHz": 0.147}, "H5": {"Vzz_1e21_V_per_m2": 2.8, "asymmetry": 0.06, "isotope": "2H", "quadrupole_coupling_size_MHz": 0.193, "highest_NQR_line_MHz": 0.148}, "H6": {"Vzz_1e21_V_per_m2": 2.7, "asymmetry": 0.09, "isotope": "2H", "quadrupole_coupling_size_MHz": 0.186, "highest_NQR_line_MHz": 0.144}, "H7": {"Vzz_1e21_V_per_m2": 2.81, "asymmetry": 0.03, "isotope": "2H", "quadrupole_coupling_size_MHz": 0.194, "highest_NQR_line_MHz": 0.147}, "H8": {"Vzz_1e21_V_per_m2": 2.77, "asymmetry": 0.04, "isotope": "2H", "quadrupole_coupling_size_MHz": 0.192, "highest_NQR_line_MHz": 0.146}, "H9": {"Vzz_1e21_V_per_m2": 2.8, "asymmetry": 0.04, "isotope": "2H", "quadrupole_coupling_size_MHz": 0.193, "highest_NQR_line_MHz": 0.147}, "H10": {"Vzz_1e21_V_per_m2": 2.76, "asymmetry": 0.04, "isotope": "2H", "quadrupole_coupling_size_MHz": 0.191, "highest_NQR_line_MHz": 0.145}, "H11": {"Vzz_1e21_V_per_m2": 2.86, "asymmetry": 0.04, "isotope": "2H", "quadrupole_coupling_size_MHz": 0.198, "highest_NQR_line_MHz": 0.151}, "H12": {"Vzz_1e21_V_per_m2": 2.72, "asymmetry": 0.07, "isotope": "2H", "quadrupole_coupling_size_MHz": 0.188, "highest_NQR_line_MHz": 0.144}, "H13": {"Vzz_1e21_V_per_m2": 2.83, "asymmetry": 0.03, "isotope": "2H", "quadrupole_coupling_size_MHz": 0.196, "highest_NQR_line_MHz": 0.148}, "H14": {"Vzz_1e21_V_per_m2": 2.73, "asymmetry": 0.08, "isotope": "2H", "quadrupole_coupling_size_MHz": 0.188, "highest_NQR_line_MHz": 0.145}, "H15": {"Vzz_1e21_V_per_m2": 2.73, "asymmetry": 0.08, "isotope": "2H", "quadrupole_coupling_size_MHz": 0.189, "highest_NQR_line_MHz": 0.145}, "O1": {"Vzz_1e21_V_per_m2": -14.9, "asymmetry": 0.01, "isotope": "17O", "quadrupole_coupling_size_MHz": 9.25, "highest_NQR_line_MHz": 2.78}, "O2": {"Vzz_1e21_V_per_m2": 14.9, "asymmetry": 0.36, "isotope": "17O", "quadrupole_coupling_size_MHz": 9.21, "highest_NQR_line_MHz": 2.7}, "O3": {"Vzz_1e21_V_per_m2": 15.2, "asymmetry": 0.33, "isotope": "17O", "quadrupole_coupling_size_MHz": 9.42, "highest_NQR_line_MHz": 2.77}, "O4": {"Vzz_1e21_V_per_m2": -14.4, "asymmetry": 0.06, "isotope": "17O", "quadrupole_coupling_size_MHz": 8.93, "highest_NQR_line_MHz": 2.68}, "O5": {"Vzz_1e21_V_per_m2": -22.2, "asymmetry": 0.64, "isotope": "17O", "quadrupole_coupling_size_MHz": 13.7, "highest_NQR_line_MHz": 3.86}, "O6": {"Vzz_1e21_V_per_m2": -22.1, "asymmetry": 0.7, "isotope": "17O", "quadrupole_coupling_size_MHz": 13.7, "highest_NQR_line_MHz": 3.81}, "N": {"Vzz_1e21_V_per_m2": -2.55, "asymmetry": 0.09, "Vzz_axis": "at 61° to its shortest bond (to O)", "isotope": "14N", "quadrupole_coupling_size_MHz": 1.26, "highest_NQR_line_MHz": 0.972}}}, "ground_state": {"method": "r²SCAN+rVV10", "program": "dft", "energy_above_hull_meV_per_atom": 307, "magnetic_order": "none"}, "notes_on_the_results": {"notes": ["By Löwdin's projections, N's p orbital along the axis of Vzz holds 1.13 electrons, and the two across it 1.06 each on average. These counts move charge from anions to cations, so they compare only between sites with like neighbours, and to about 0.03 electron. In our tests an imbalance of under 0.2 electron followed the gradient poorly.", "Where the asymmetry is near 1, Vzz's sign and axis say little.", "The remaining notes are on the crystal's structure and ground state.", "Its volume ends 8% smaller than in the measured structure from which it began. The calculation leaves out thermal and zero-point expansion."]}, "run_times": {"this_property": ["r²SCAN+rVV10 single point with electric field gradients (72 atoms, 75 k-points): 41 s on 16 vCPUs (AMD EPYC).", "r²SCAN+rVV10 single point (72 atoms, 75 k-points): 79 s on 16 vCPUs (AMD EPYC).", "Together these used 32 vCPU-minutes."]}}